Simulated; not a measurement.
{"formula": "C12H16Cl4N2O6Pd", "space_group": "P-1", "property": "effective masses", "method": {"name": "r²SCAN+rVV10 without spin–orbit coupling or phonons, as the bare bands' conductivity masses, averaged over each edge's carriers at 300 K", "program": "The DFT code and BoltzTraP2 26.3.1"}, "notes": ["A carrier's mass is the harmonic mean over directions.", "The distance to the next band is the least at one k-point, among the states within 0.1 eV of the edge.", "A density-of-states mass gives the effective density of states at 300 K, and can lie under the conductivity mass where a band isn't parabolic.", "Values are capped at 50 mₑ. A heavier mass is only rough, and the interpolation's noise can make it far too light.", "Coordinates of k are in the reciprocal axes of the conventional cell."], "caution": "The crystal's structure or ground state is in some doubt; see the notes after the results.", "values": {"electron_mass_mₑ": 3.3, "electron_masses_by_direction_mₑ": {"at 18° from [1−1−1]": 2.5, "at 3° from [01−1]": 2.9, "at 17° from [111]": 5.7}, "electron_density_of_states_mass_mₑ": 3.0, "effective_density_of_conduction_states_at_300_K_per_cm3": 1.3e+20, "conduction_bottom_at": "zone-boundary point k = (0, 0.5, −0.5)", "distance_to_the_next_conduction_band_eV": 0.19, "hole_mass_mₑ": "over 50", "hole_masses_by_direction_mₑ": {"at 2° from a": 49, "at 4° from the normal to the ac plane": "over 50", "at 2° from the normal to the ab plane": "over 50"}, "hole_density_of_states_mass_mₑ": 23, "effective_density_of_valence_states_at_300_K_per_cm3": 2.7e+21, "valence_top_at": "zone-boundary point k = (0.5, 0, 0)", "distance_to_the_next_valence_band_eV": 0.04}, "structure": {"cell": {"a": 6.945, "b": 8.378, "c": 8.64, "alpha": 85.4, "beta": 71.99, "gamma": 67.14}, "sites": [["N", "2i", 0.4534, 0.1721, 0.7878], ["H", "2i", 0.0432, 0.5503, 0.7945], ["H", "2i", 0.1753, 0.0462, 0.6041], ["H", "2i", 0.3181, 0.7248, 0.712], ["H", "2i", 0.3456, 0.6875, 0.5298], ["H", "2i", 0.383, 0.4136, 0.8831], ["H", "2i", 0.3525, 0.4085, 0.3757], ["H", "2i", 0.4076, 0.8812, 0.1752], ["H", "2i", 0.4849, 0.0689, 0.3025], ["Pd", "1a", 0, 0, 0], ["C", "2i", 0.0888, 0.3068, 0.6903], ["C", "2i", 0.1138, 0.6227, 0.3616], ["C", "2i", 0.1439, 0.4133, 0.7698], ["C", "2i", 0.2191, 0.1308, 0.6627], ["C", "2i", 0.3292, 0.3414, 0.819], ["C", "2i", 0.4046, 0.0658, 0.713], ["O", "2i", 0.1781, 0.7186, 0.4124], ["O", "2i", 0.2089, 0.4535, 0.3466], ["O", "2i", 0.4235, 0.698, 0.6036], ["Cl", "2i", 0.1177, 0.1211, 0.1663], ["Cl", "2i", 0.2948, 0.7389, 0.9832]], "relaxed_in": "r²SCAN+rVV10", "starting_structure": "a measured one from the Crystallography Open Database"}, "ground_state": {"method": "r²SCAN+rVV10", "program": "dft", "energy_above_hull_meV_per_atom": 150, "magnetic_order": "none"}, "notes_on_the_results": {"notes": ["Holes, whose edge lies at the zone-boundary point k = (0.5, 0, 0): 48.8 mₑ at 2° from a, 250 at 4° from the normal to the ac plane and 840 at 2° from the normal to the ab plane, with a harmonic mean of 120. Their density-of-states mass, with all bands and valleys, is 22.8 mₑ. At the edge's own wavevector, the next band lies 0.10 eV lower. Among the states within 0.1 eV of the edge, that vertical distance falls to about 0.04 eV.", "The remaining notes are on the crystal's structure and ground state.", "Its volume ends 5% smaller than in the measured structure from which it began. The calculation leaves out thermal and zero-point expansion.", "In our tests on crystals of molecules, so narrow a gap in r²SCAN+rVV10 was typically 25 to 40% narrower than HSE06's."], "on_the_method": {"known_error": "We have no test on crystals of molecules or on bands as narrow as its electrons' and holes', whose masses depend strongly on the functional, and whose real carriers often hop as small polarons."}}, "run_times": {"this_property": ["r²SCAN+rVV10 single point with band energies, 4 runs (41 atoms, 24 k-points): from 18 s (bands at 74 k-points) to 42 s (bands at 320 k-points) on 16 vCPUs, summing to 2.0 min.", "BoltzTraP2, band interpolation and Boltzmann transport (41 atoms, 7 bands, 330 irreducible k-points): 5 s on 4 vCPUs (AMD EPYC).", "Together these used 32 vCPU-minutes."]}}